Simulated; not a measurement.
{"formula": "ZrRh5P", "space_group": "P4/mmm", "property": "orbital make-up of the electronic states", "method": {"name": "r²SCAN, with Löwdin's projections of the states", "program": "our DFT code", "known_error": "In our tests on 61 crystals, our DFT code and VASP agreed within 0.05 eV on a centre and 1 point on a share nine times in ten, but another choice of orbitals often changes a share by 10 to 60% of itself, and typically moves a centre by 0.1 eV, or by 0.3 for an early metal's d and 0.7 for a metal's p."}, "notes": ["Our DFT code projects the states on free atoms' orbitals, made orthogonal by Löwdin's method, and our own script averages over energy, so counts and shares are approximate.", "A shell's centre is the mean energy of the middle 80% of its filled states, over all its element's atoms, and its marks are the means around their 10% and 90% points. Its count includes its share of the bonds, so a formally empty shell has one too.", "Energies are from the Fermi level, and states are counted down to −12 eV, or −17 for Zr 4d and P 3p. A shell may have gaps between its marks, so its centre is a mean and needn't be a level. Weight in a distant band can pull a mark far out, and the centre too.", "Densities of states are of both spins, and are converged to about 5%, except beside narrow peaks and in dips. Those at the Fermi level are averaged over about 0.1 eV, so beside a steep edge they take in its tail.", "The rest of the states lies in shells that aren't named, such as most elements' outer s, or in no orbital, as between the atoms. Most metals' empty p shells aren't projected on, so their neighbours' counts and shares take in part of that weight."], "values": {"filled_shells": {"Zr 4d": {"electrons_per_atom": 2.9, "centre_eV": -2.73, "lower_mark_eV": -4.6, "upper_mark_eV": -0.7}, "Rh 4d": {"electrons_per_atom": 8.2, "centre_eV": -2.62, "lower_mark_eV": -4.9, "upper_mark_eV": -0.8}, "P 3p": {"electrons_per_atom": 3.4, "centre_eV": -5.36, "lower_mark_eV": -6.7, "upper_mark_eV": -1.5}}, "states_at_the_fermi_level_per_eV_per_atom": 0.53, "mean_states_per_eV_per_atom_in_ranges_from_the_fermi_level": {"−1.5 to 0 eV": 1.16, "−0.3 to 0 eV": 0.58, "0 to 0.3 eV": 0.69, "0 to 1.5 eV": 0.38}, "shares_at_the_fermi_level_percent": {"Rh 4d": 80, "Zr 4d": 5, "P 3p": 3, "the rest": 12}, "states_at_the_fermi_level_per_eV_per_atom_of_its_element": {"Zr 4d": 0.19, "Rh 4d": 0.6, "P 3p": 0.1}}, "structure": {"cell": {"a": 3.906, "c": 6.744}, "sites": [["Zr", "1a", 0, 0, 0], ["Rh", "1c", 0.5, 0.5, 0], ["Rh", "4i", 0, 0.5, 0.2982], ["P", "1d", 0.5, 0.5, 0.5]], "relaxed_in": "r²SCAN", "starting_structure": "a calculated one from the Alexandria database"}, "ground_state": {"method": "r²SCAN", "program": "our DFT code", "energy_above_hull_meV_per_atom": 14, "magnetic_order": "none"}, "notes_on_the_results": {"notes": ["Within 1.5 eV of the Fermi level the density of states, per eV and atom and averaged over about 0.1 eV, is highest (1.60) at the lower end of that range. Within 1.5 eV of the Fermi level it is lowest (0.11) at +1.30 eV."]}, "run_times": {"this_property": ["Our DFT code, r²SCAN single point with density of states (7 atoms, 486 k-points, 2,890-point k-mesh for the density of states): 40 s on 4 vCPUs (AMD EPYC)."]}}